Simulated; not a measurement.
{"material": "amorphous SiO₂/largely crystalline HfO₂ with an oxide layer of 75% Sn and 25% Sc", "family": "dipole layers between amorphous silica and largely crystalline hafnia", "design": {"dopant": "Sc", "codopant": "Sn", "share": 75}, "added_cations_1e14_per_cm2": {"Sc": 1.81, "Sn": 5.44}, "method": "Learned potentials made this structure. NEP89 quenched the two films, and PET-MAD relaxed them, and then, with every mass set to 25 u, melted the middle of the stack at 5000 K, held it at 3200 K for 4.5 ps, cooled it to 1400 K in 9 ps and then to 100 K, and relaxed it. r²SCAN at 500 eV (PAW, Γ point, dipole correction) then relaxed it for up to 12 steps, towards 0.12 eV/Å. Atoms tagged 0 stayed where the potentials put them, and those tagged 2 moved as one body. The undoped stacks' and crystalline oxides' values were calculated beforehand in the DFT code, with the same PAW files. A threshold shift is the vacuum step of a blank, which is the same stack with a layer of HfO₂, less this stack's.", "check_against_measurements": "This method missed its check: for six elements, differences between mean shifts were 0.32 V off, where 0.25 was allowed and predicting no change gives 0.44. That supports a large change's direction, and not its size. The other quantities are unchecked. Measured with Sc alone, in other stacks: −0.05 V for a whole film of its oxide, with fixed charge taken out (Adachi et al., ECS Transactions 11(4), 157, 2007). No measured shift was compared for Sn.", "limits": "There is no silicon channel, gate metal or fixed charge, and the layer was put at the interface by hand. The potentials have no explicit long-range electrostatics. PET-MAD's energies favour large dipoles more than r²SCAN's do, so it probably exaggerates differences between layers. The slab's free faces can set its gap. The melt's height is fixed by an assumed volume for each oxide, which the added thickness mostly repeats.", "note": "This is one small glass. Its step scatters from glass to glass by 0.6 to 1.2 V, depending on the layer, so only the mean of many is a prediction. A state's shares are as the DFT code divides it among the atoms, and another division would give other shares.", "zero_of_the_shifts": "The blank only adds HfO₂ to HfO₂, which should shift nothing, yet its vacuum step lies 0.26 ± 0.05 V from that of the stack with no layer, for an unknown cause. So the zero of these shifts is unsure by about that much, and those from the blank were mostly more negative than the measured ones. This layer's mean shift is negative from the blank and positive from the stack with no layer, so the calculation doesn't show which way it moves a threshold.", "threshold_shift_of_all_cells_V": {"mean": -0.063, "standard_error": 0.071, "cells": 120, "mean_from_the_stack_with_no_layer": 0.221}, "r2SCAN": {"vacuum_step_hafnia_less_silica_eV": -0.427, "slab_gap_eV": 2.917, "highest_filled_state_shares": {"Si": 0.0, "O": 0.96, "Hf": 0.04, "Sn": 0.0, "Sc": 0.0}, "lowest_empty_state_shares": {"Si": 0.03, "O": 0.58, "Hf": 0.06, "Sn": 0.32, "Sc": 0.01}, "threshold_shift_V": -0.946, "largest_force_left_eV_per_angstrom": 0.057, "dopants": {"Sc": {"effective_coordination_number": 4.54, "oxygen_bond_angstrom": 2.053, "share_of_its_oxygens_on_Si": 0.56, "share_of_its_oxygens_on_Hf": 0.56}, "Sn": {"effective_coordination_number": 5.29, "oxygen_bond_angstrom": 2.057, "share_of_its_oxygens_on_Si": 0.43, "share_of_its_oxygens_on_Hf": 0.48}}, "Si_O_Si_bridges": 38, "oxygens_on_one_Si": 21, "O_O_bonds": 0}, "structure_from_the_learned_potentials": {"cell_angstrom": [10.5, 10.5, 29.0], "elements": "Si Si Si O Si O Si O O O O Si Si Si Si O O Si O Si Si O O Si O Si O O Si O O Si O Si O Si Si O Si Si Si O O O O O O O O Si O O O O Si O O O O O O O O O O O O O O O O O O Hf Hf O O O O O O O O O Hf O O O O O O O O Hf O O O Hf O Hf O O Hf O Hf Hf Hf O O O Hf O O Hf Hf O O Hf O O Hf Hf O O O Hf Hf O O Hf Hf O Hf O O O O Hf Hf O O Hf O O O Sn O O O O O Sn Sc Sn Sn O O Sn Sc O O Sn O O O O O", "tags": "10111100011101110101110110100110100001000111000001010100100100000101011121111211211122212221211122121122112222222211222211212111121121211212122111111111111111111111111", "positions_angstrom": [[1.262, 4.068, 14.518], [4.583, 10.281, 6.077], [4.566, 6.1, 10.498], [0.226, 0.01, 11.834], [7.997, 8.542, 15.347], [6.465, 2.432, 10.726], [7.96, 3.932, 8.463], [3.571, 0.845, 5.319], [2.392, 4.998, 7.581], [9.307, 1.859, 12.874], [5.615, 6.983, 9.59], [3.848, 10.078, 16.041], [2.43, 1.911, 5.836], [2.909, 1.638, 11.373], [5.071, 3.125, 10.308], [2.983, 0.866, 9.903], [4.439, 0.126, 7.68], [0.411, 1.388, 12.984], [9.932, 1.533, 7.336], [9.17, 5.185, 10.968], [9.637, 10.064, 10.69], [4.045, 3.16, 14.945], [4.771, 2.489, 8.858], [2.864, 7.238, 16.215], [5.296, 4.704, 10.256], [3.667, 1.329, 8.482], [3.052, 6.289, 9.821], [2.744, 3.464, 5.408], [8.448, 7.494, 6.634], [4.377, 9.801, 17.538], [3.726, 0.907, 12.554], [3.612, 7.319, 6.364], [0.944, 2.49, 14.272], [7.721, 10.218, 5.896], [0.664, 5.128, 5.716], [2.115, 6.365, 8.413], [6.062, 6.389, 8.103], [9.026, 0.716, 9.711], [2.249, 4.91, 5.956], [8.604, 1.15, 8.189], [9.87, 1.815, 5.732], [1.436, 2.054, 11.88], [8.698, 9.197, 11.689], [8.945, 6.652, 10.288], [9.361, 3.34, 5.394], [0.924, 1.578, 5.267], [7.606, 2.42, 8.004], [9.434, 7.773, 7.912], [8.337, 8.736, 5.594], [9.975, 7.494, 9.359], [4.711, 6.505, 7.243], [2.798, 0.851, 15.965], [7.852, 10.403, 7.508], [6.539, 1.848, 15.773], [9.651, 4.77, 6.138], [9.295, 4.494, 7.711], [0.729, 6.492, 9.184], [6.132, 10.405, 5.55], [3.072, 6.178, 5.308], [8.444, 5.093, 16.434], [4.128, 8.732, 5.778], [7.008, 7.414, 7.328], [8.808, 6.131, 5.804], [6.715, 4.896, 8.092], [2.352, 7.602, 7.374], [0.805, 7.592, 12.621], [8.712, 0.802, 5.152], [2.316, 4.794, 13.468], [2.51, 1.845, 7.463], [10.457, 8.943, 9.839], [6.508, 7.996, 15.515], [8.502, 4.028, 10.006], [8.576, 1.724, 23.774], [3.63, 6.97, 19.67], [3.258, 2.733, 16.792], [3.842, 7.056, 17.579], [2.918, 8.771, 15.707], [8.546, 3.475, 21.82], [10.054, 1.951, 20.094], [8.644, 8.884, 16.772], [0.892, 8.71, 23.848], [4.657, 8.731, 20.128], [4.764, 5.308, 20.11], [0.551, 10.105, 17.806], [4.701, 5.212, 22.304], [8.58, 8.716, 23.784], [8.543, 10.463, 21.828], [1.97, 5.753, 19.551], [5.82, 3.465, 22.008], [3.33, 1.716, 23.786], [8.549, 6.974, 21.818], [5.08, 1.668, 20.198], [0.576, 6.968, 22.018], [8.926, 3.524, 19.665], [9.783, 5.236, 20.302], [5.495, 3.544, 12.928], [3.332, 8.707, 23.774], [7.29, 6.965, 23.4], [7.256, 3.338, 18.618], [9.956, 5.22, 22.305], [6.253, 5.344, 14.946], [4.137, 6.213, 12.082], [7.285, 3.47, 23.4], [3.297, 6.946, 21.826], [5.172, 3.457, 19.168], [1.025, 10.131, 19.684], [9.956, 8.715, 22.317], [3.291, 10.469, 21.829], [3.292, 3.456, 21.82], [3.33, 5.203, 23.78], [9.957, 1.718, 22.312], [0.89, 1.718, 23.842], [0.887, 5.218, 23.838], [7.288, 10.467, 23.408], [8.214, 8.396, 18.596], [8.161, 4.987, 12.265], [0.568, 3.468, 22.022], [2.041, 10.463, 23.418], [6.141, 8.713, 23.832], [0.57, 10.465, 22.034], [1.509, 3.025, 19.42], [5.692, 6.562, 16.646], [6.135, 5.216, 23.829], [1.442, 2.153, 17.569], [8.577, 5.224, 23.771], [10.49, 5.352, 16.811], [0.663, 0.811, 16.269], [9.815, 6.812, 18.135], [4.831, 2.006, 17.738], [2.04, 6.96, 23.411], [0.411, 6.897, 19.758], [5.438, 4.578, 17.295], [4.7, 1.717, 22.31], [1.954, 8.367, 19.685], [6.138, 1.723, 23.833], [3.195, 3.694, 18.631], [7.989, 3.436, 14.369], [4.708, 8.711, 22.307], [9.998, 8.937, 13.192], [5.816, 10.466, 22.024], [10.372, 3.947, 18.28], [2.04, 3.464, 23.409], [5.822, 6.962, 22.009], [2.111, 1.254, 19.898], [0.428, 0.114, 14.188], [8.191, 1.334, 14.662], [1.372, 6.79, 16.45], [0.18, 4.966, 11.425], [4.939, 10.395, 14.918], [8.913, 7.486, 14.431], [3.647, 3.056, 11.092], [5.258, 10.453, 19.165], [8.397, 5.427, 14.334], [4.44, 4.961, 13.862], [7.009, 3.647, 16.418], [1.785, 4.212, 16.061], [3.892, 6.374, 15.248], [7.422, 3.033, 12.351], [1.73, 6.067, 11.9], [6.808, 1.251, 13.152], [9.881, 8.757, 20.098], [4.987, 1.616, 13.927], [6.784, 7.11, 18.208], [9.392, 1.633, 16.187], [10.401, 4.983, 14.673], [7.136, 9.959, 19.012], [8.34, 9.839, 14.418]]}, "structure_after_r2SCAN": {"cell_angstrom": [10.5, 10.5, 29.0], "elements": "Si Si Si O Si O Si O O O O Si Si Si Si O O Si O Si Si O O Si O Si O O Si O O Si O Si O Si Si O Si Si Si O O O O O O O O Si O O O O Si O O O O O O O O O O O O O O O O O O Hf Hf O O O O O O O O O Hf O O O O O O O O Hf O O O Hf O Hf O O Hf O Hf Hf Hf O O O Hf O O Hf Hf O O Hf O O Hf Hf O O O Hf Hf O O Hf Hf O Hf O O O O Hf Hf O O Hf O O O Sn O O O O O Sn Sc Sn Sn O O Sn Sc O O Sn O O O O O", "tags": "10111100011101110101110110100110100001000111000001010100100100000101011121111211211122212221211122121122112222222211222211212111121121211212122111111111111111111111111", "positions_angstrom": [[1.114, 4.154, 14.463], [4.583, 10.281, 6.077], [4.552, 6.133, 10.492], [0.125, 0.039, 11.838], [7.829, 8.608, 15.283], [6.433, 2.476, 10.712], [7.96, 3.932, 8.463], [3.571, 0.845, 5.319], [2.392, 4.998, 7.581], [9.194, 1.9, 12.839], [5.621, 6.996, 9.588], [3.672, 10.141, 15.974], [2.43, 1.911, 5.836], [2.836, 1.653, 11.344], [5.022, 3.144, 10.308], [2.959, 0.863, 9.887], [4.439, 0.126, 7.68], [0.304, 1.44, 12.958], [9.932, 1.533, 7.336], [9.129, 5.196, 10.962], [9.583, 10.056, 10.68], [3.906, 3.221, 14.895], [4.771, 2.489, 8.858], [2.689, 7.306, 16.116], [5.238, 4.722, 10.233], [3.667, 1.329, 8.482], [3.051, 6.324, 9.801], [2.744, 3.464, 5.408], [8.448, 7.494, 6.634], [4.174, 9.844, 17.471], [3.644, 0.937, 12.534], [3.612, 7.319, 6.364], [0.812, 2.578, 14.202], [7.721, 10.218, 5.896], [0.664, 5.128, 5.716], [2.115, 6.365, 8.413], [6.062, 6.389, 8.103], [8.995, 0.719, 9.71], [2.249, 4.91, 5.956], [8.604, 1.15, 8.189], [9.87, 1.815, 5.732], [1.357, 2.053, 11.837], [8.638, 9.175, 11.657], [8.916, 6.652, 10.256], [9.361, 3.34, 5.394], [0.924, 1.578, 5.267], [7.606, 2.42, 8.004], [9.434, 7.773, 7.912], [8.337, 8.736, 5.594], [9.968, 7.495, 9.36], [4.711, 6.505, 7.243], [2.628, 0.914, 15.914], [7.852, 10.403, 7.508], [6.39, 1.929, 15.724], [9.651, 4.77, 6.138], [9.295, 4.494, 7.711], [0.732, 6.502, 9.196], [6.132, 10.405, 5.55], [3.072, 6.178, 5.308], [8.277, 5.154, 16.371], [4.128, 8.732, 5.778], [7.008, 7.414, 7.328], [8.808, 6.131, 5.804], [6.715, 4.896, 8.092], [2.352, 7.602, 7.374], [0.696, 7.631, 12.608], [8.712, 0.802, 5.152], [2.197, 4.863, 13.424], [2.51, 1.845, 7.463], [10.434, 8.95, 9.84], [6.354, 8.02, 15.414], [8.501, 4.021, 10.001], [8.259, 1.797, 23.699], [3.358, 7.058, 19.589], [3.072, 2.802, 16.732], [3.636, 7.137, 17.5], [2.758, 8.838, 15.596], [8.229, 3.548, 21.744], [9.818, 2.013, 20.028], [8.438, 9.011, 16.709], [0.575, 8.783, 23.772], [4.392, 8.817, 20.044], [4.49, 5.394, 20.043], [0.371, 10.178, 17.825], [4.384, 5.286, 22.229], [8.263, 8.79, 23.708], [8.226, 10.537, 21.752], [1.701, 5.838, 19.382], [5.504, 3.539, 21.932], [3.014, 1.79, 23.711], [8.232, 7.048, 21.743], [4.831, 1.756, 20.133], [0.259, 7.042, 21.943], [8.706, 3.585, 19.59], [9.511, 5.318, 20.223], [5.4, 3.588, 12.891], [3.015, 8.781, 23.699], [6.973, 7.039, 23.325], [7.038, 3.424, 18.542], [9.639, 5.294, 22.23], [6.094, 5.377, 14.911], [4.106, 6.245, 12.068], [6.968, 3.543, 23.325], [2.98, 7.019, 21.751], [4.957, 3.555, 19.126], [0.811, 10.22, 19.716], [9.639, 8.789, 22.242], [2.974, 10.542, 21.754], [2.975, 3.53, 21.745], [3.013, 5.277, 23.705], [9.64, 1.791, 22.237], [0.572, 1.792, 23.767], [0.57, 5.292, 23.763], [6.971, 10.541, 23.333], [7.998, 8.519, 18.53], [8.09, 5.02, 12.233], [0.252, 3.541, 21.946], [1.724, 10.537, 23.342], [5.824, 8.787, 23.756], [0.253, 10.539, 21.959], [1.294, 3.117, 19.348], [5.503, 6.641, 16.599], [5.818, 5.29, 23.754], [1.248, 2.234, 17.497], [8.26, 5.298, 23.696], [10.321, 5.434, 16.764], [0.5, 0.835, 16.276], [9.614, 6.907, 18.038], [4.645, 2.07, 17.686], [1.723, 7.033, 23.336], [0.148, 6.975, 19.695], [5.23, 4.662, 17.243], [4.383, 1.791, 22.235], [1.696, 8.435, 19.679], [5.821, 1.796, 23.758], [2.996, 3.755, 18.573], [7.874, 3.488, 14.339], [4.391, 8.785, 22.232], [9.898, 8.982, 13.201], [5.498, 10.54, 21.948], [10.162, 4.024, 18.222], [1.723, 3.537, 23.334], [5.505, 7.036, 21.934], [1.895, 1.346, 19.816], [0.313, 0.178, 14.177], [8.057, 1.385, 14.648], [1.184, 6.887, 16.325], [0.135, 4.996, 11.428], [4.799, 10.466, 14.894], [8.789, 7.546, 14.424], [3.577, 3.07, 11.052], [5.009, 10.55, 19.095], [8.252, 5.502, 14.295], [4.316, 5.0, 13.819], [6.805, 3.741, 16.352], [1.635, 4.297, 16.007], [3.735, 6.44, 15.17], [7.347, 3.065, 12.348], [1.661, 6.144, 11.864], [6.691, 1.291, 13.13], [9.61, 8.833, 20.028], [4.881, 1.679, 13.908], [6.596, 7.206, 18.137], [9.238, 1.66, 16.172], [10.252, 5.061, 14.612], [6.884, 10.057, 18.932], [8.192, 9.895, 14.346]]}, "run_times": ["melt and quench of 2 cells with the learned potential PET-MAD, 64 runs (167 atoms): 2,119 to 5,516 s each on 4 vCPUs (AMD EPYC, Intel Xeon).", "r²SCAN relaxation, 127 runs (167 atoms): 116 to 1,240 s each on 16 vCPUs (AMD EPYC, Intel Xeon).", "HSE06 single point, 4 runs (167 atoms): 439 to 842 s each on 16 vCPUs (AMD EPYC, Intel Xeon)."]}